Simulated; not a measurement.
{"formula": "CrP4", "space_group": "C2/m", "property": "Bader charges", "method": {"name": "r²SCAN, with Bader's analysis of the density", "program": "our DFT code", "known_error": "In our tests on over 100 crystals, our DFT code's and VASP's mean charges of an element differed by 0.01 e in the median, and by about 0.3 e at most, in perchlorates, where our DFT code's match a calculation with all the electrons."}, "notes": ["Sites are numbered by element in the order of the structure's list, and are given only where an element's atoms differ by 0.05 e or more.", "A Bader charge is not an oxidation state: in a salt it's usually smaller, and in an alloy it also counts how the atoms share the space.", "Our own script averages the atoms' charges, and gives any maximum of the density on a bond between two like atoms of a non-metal or metalloid to those atoms.", "Electrons between the atoms, as in an electride, count as an atom's unless the density has a maximum there.", "The remaining notes are on the crystal's structure and ground state.", "r²SCAN puts the magnetic metals Cr, Fe and Co too low in energy beside many of their compounds, so one that has been made can seem unstable, most of all where that element is among its competing phases.", "r²SCAN can give a metal moments that are too large, or that the real one lacks, and can choose the wrong order."], "caution": "The crystal's structure or ground state is in some doubt; see the notes after the results.", "values": {"mean_charges_e": {"Cr": 1.03, "P": -0.26}, "charges_of_unlike_sites_e": {"P1": -0.17, "P2": -0.35}, "mean_basin_volumes_Å3": {"Cr": 10.1, "P": 17.7}}, "structure": {"cell": {"a": 9.699, "b": 3.61, "c": 4.85, "beta": 107.51}, "sites": [["Cr", "2a", 0, 0, 0], ["P", "4i", 0.2287, 0, 0.3439], ["P", "4i", 0.4379, 0, 0.2635]], "relaxed_in": "r²SCAN", "starting_structure": "a calculated one from the Alexandria database"}, "ground_state": {"method": "r²SCAN", "program": "our DFT code", "energy_above_hull_meV_per_atom": 10, "magnetic_order": "antiferromagnetic", "kind_of_order_is_decided_in_this_method": false}, "notes_on_the_results": {"notes": ["The remaining notes are on the crystal's structure and ground state.", "The crystal's relaxation began in space group P-1 with 10 atoms in the primitive cell, and ended within 0.03 Å of the higher symmetry of space group C2/m.", "The crystal lies 10 meV per atom above another structure of this formula, one built by analogy with a form of MnP₄, in space group C2/c.", "The magnetic order is undecided, since the lowest states are too close to rank with confidence.", "Against the structure on which the magnetic orders were first compared, the lowest one's relaxation strains the crystal by up to 3.1% and shifts atoms by up to 0.06 Å."]}, "run_times": {"this_property": ["Our DFT code, r²SCAN single point with Bader charges (20 atoms, 360 k-points, spin-polarised): 1.7 min on 16 vCPUs (AMD EPYC)."]}}